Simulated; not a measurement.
{"property": "core-level binding energies and their shifts (XPS)", "surface": "θ-TaN(0001), with a full layer of NH in the places of the next N", "species": "What this step leaves on the surface.", "step": "First ligand exchange, on θ-TaN(0001), with a full layer of NH in the places of the next N: HfCl₄ binds at N–H and loses Cl as HCl", "equation": "N–H* + HfCl₄ → N–HfCl₃* + HCl", "notation": "A star marks what is bound to the surface.", "molecules": ["HfCl₄, hafnium tetrachloride", "HCl, hydrogen chloride"], "structure_from": "r²SCAN+rVV10 in our DFT code relaxed it, after a search with a learned potential. Nothing here shows that the step occurs, and the product may have lower forms.", "series": ["Core levels after a step on several surfaces: HfCl₄ binds at X–H and loses Cl as HCl, changing the surface", "Core levels after a step on θ-TaN(0001), with a full layer of NH in the places of the next N: MCl₄ binds at N–H and loses Cl as HCl, changing the central atom M", "Core levels after a step on θ-TaN(0001), with a full layer of NH in the places of the next N: HfL₄ binds at N–H and loses L as HL, changing the ligand L"], "slab": "The slab was cut from the bulk crystal, with 7 atomic layers, and Ta outermost on both sides. The lowest 3 are held at the bulk's places. Here its cell has 48 Ta, 48 N, 11 H, Hf and 3 Cl in all, on 0.89 nm², which makes 1.12 of the added species per nm². θ-TaN has the structure of WC, and isn't the usual hexagonal phase, ε. Barrier films are mostly cubic or amorphous. The full, ordered layer is an idealised ending.", "definition": "A binding energy is the energy that takes one electron out of that atom's core shell, with the other electrons relaxed and the nuclei held, as in the main line of an X-ray photoelectron spectrum (XPS). It counts from the Fermi level. For a shift from a gas, the clean face's work function is added. A shift is this line less the other, so that a positive one is a higher binding energy. Its initial-state part is the change in the depth of the shell's Kohn–Sham level without a hole, and its final-state part is the rest, which is negative where the hole is better screened. Satellites, multiplets and vibrations are left out.", "method": "Plane-wave PAW DFT in VASP 6.6.1, in r²SCAN, RPBE and PBEsol, all on that one structure, with a cutoff of 450 eV, real-space projectors, Gaussian smearing of 0.15 eV, a shifted 3×3 mesh, and the Coulomb kernel cut off across the vacuum. The PAW files are Ta_pv, N_GW, H, Hf_sv_GW and Cl_GW. Each energy is the difference of two self-consistent total energies, with and without the hole (ΔSCF). The hole is spherical and has no spin, and the rest of the core is frozen. The runs have no spin. The electron goes to the Fermi level. Our own classical correction, for a charge and its mirror image with the calculated dipole, takes out the repulsion of the hole's periodic images. Charges are Bader's, from critic2, and count the hole's own. They're only a rough guide to a shift, since a hole makes its atom's basin swell, and the border between two atoms of one element moves easily. So a species' gain of Bader electrons overstates what the hole draws from the slab, most of all where its atom is bonded to the surface. A bond here is a distance within about 0.4 Å of the sum of two covalent radii.", "scale": "The calculation gives only differences, so each functional is made to match one measured line of each element, which no shift depends on: Hf 4f7/2 at 14.2 eV from the Fermi level in hafnium (as given by the X-Ray Data Booklet); Cl 2p3/2 at 207.39 eV in HCl gas (as given by Beach, 1985); N 1s at 405.52 eV in NH3 gas (as given by Jana and Herbert, 2023); Ta 4f7/2 at 21.6 eV from the Fermi level in tantalum (as given by the X-Ray Data Booklet).", "known_errors": "Our lab check was on faces of metals, clean and with atoms or small molecules. r²SCAN missed 19 measured shifts of the substrate's own top atoms by 0.07 eV on average, or 20% of their mean size (RPBE by 0.06 eV and PBEsol by 0.06 eV), and by 0.1 at most, and had the right sign in 15 of the 15 of 0.2 eV or more. It missed 34 binding energies by 0.20 eV on average, or 0.05% (RPBE by 0.26 eV and PBEsol by 0.27 eV), and by 0.7 at most. In a change of those from one species or surface to another it missed by 0.29 eV, or 23% of the changes' mean size. That met our own marks. It had no case like this one, with such a species on this sort of substrate, so these values' errors may be larger. A transition metal's own line in a compound is less sure: r²SCAN missed 6 measured shifts of Ti, Cr, Fe and Co between gases by 0.45 eV on average, or 18% (HSE06 by 0.30 eV). The scale of Hf and Ta is set in a metallic crystal, and carries over to other materials less well. On such scales r²SCAN's binding energies of gases were off from measurements by -0.1 to +0.1 eV for Sn, -1.2 to -0.3 eV for Ti, -1.1 to -0.3 eV for Cr, +0.3 to +0.4 eV for Fe and +0.2 to +0.9 eV for Co (at most 0.3%), and no other element was tested. A distance between such a line and another element's has that error too, and shifts between like compounds should be surer. On the molecules by which we chose the PAW files, r²SCAN's shifts differed on average from those of all-electron PySCF, whose whole core relaxes, by 0.04 eV for Hf (2%; 3 molecules; 0.25 eV in the final-state part alone), 0.09 eV for Cl (3%; 7 molecules; 0.03 eV in the final-state part alone), 0.04 eV for N (1%; 8 molecules; 0.02 eV in the final-state part alone) and 0.19 eV for Ta (6%; 3 molecules; 0.07 eV in the final-state part alone). In tests on Al, Cu or Ru, a line moved by 0.02 eV on average and 0.07 at most with the holes twice as far apart, at the same coverage (6 holes, in PBEsol); by 0.01 eV on average and 0.02 at most with a finer k-mesh (6 holes, in PBEsol); by 0.04 eV on average and 0.14 at most with a cutoff of 600 eV and exact projectors (6 holes, in r²SCAN). At the top of a tall species the holes' distance moved one by 0.11 eV. No thicker slab of a metal was tested. No shift of a surface species from a free molecule was checked against measurements, and such a one also has the error of the face's vacuum level. The lines are for this coverage, and include the field of the species in the other cells. In three PBEsol tests outside metals, a quarter of the coverage moved a line by 0.14 to 0.37 eV, or 14 to 27% of the species' change to the vacuum level. A line also depends on its structure: bonds 0.02 Å shorter moved one molecule's Hf 4f by 0.22 eV.", "substrate": {"about": "Its own lines are of a hole in a supercell of 128 atoms of the bulk crystal, at the slab's calculated lattice. The scales' crystals have lattices of their own, so even a pure metal's line can differ a little from the one that sets its scale.", "doubt": "The levels in the clean slab's middle lie 0.4 eV higher than the bulk's, from the Fermi level in r²SCAN. So the slab is probably too thin, and its lines and shifts may be off by as much.", "binding_energy_eV": {"Ta 4f7/2": {"r²SCAN": 23.52, "RPBE": 23.37, "PBEsol": 23.3}, "N 1s": {"r²SCAN": 397.9, "RPBE": 398.02, "PBEsol": 398.23}}, "clean_face's_work_function_eV": {"r²SCAN": 2.96, "RPBE": 2.75, "PBEsol": 2.86}, "work_function_with_the_species_in_r²SCAN_eV": 5.82}, "lines": [{"line": "Hf 4f7/2", "atom": "Hf1", "which_is": "Hf in Cl3Hf, bonded to 3 Cl, and to 3 N of the surface", "atoms_like_it_with_itself": 1, "bond_lengths_ang": {"Cl": [2.41, 2.41, 2.49], "surface N": [2.08, 2.3, 2.3]}, "height_over_the_clean_face's_outermost_heavy_atom_ang": 1.5, "binding_energy_eV": {"r²SCAN": 15.63, "RPBE": 15.47, "PBEsol": 15.36}, "shifts": [{"from": "free HfCl4's Hf bonded to 4 Cl", "eV": {"r²SCAN": -5.68, "RPBE": -5.7, "PBEsol": -5.67}, "initial-state_part_in_r²SCAN_eV": -3.27, "final-state_part_in_r²SCAN_eV": -2.41}], "in_r²SCAN": {"bader_charge_without_and_with_the_hole_e": [2.4, 2.33], "species'_gain_of_bader_electrons_with_the_hole": 0.86, "correction_for_the_hole's_images_already_included_eV": -0.02}}, {"line": "Cl 2p3/2", "atom": "Cl2", "which_is": "Cl in Cl3Hf, bonded to Hf", "atoms_like_it_with_itself": 3, "bond_lengths_ang": {"Hf": [2.41]}, "hydrogen_bonds": ["accepted from N, 2.24 Å from the H"], "height_over_the_clean_face's_outermost_heavy_atom_ang": 2.9, "binding_energy_eV": {"r²SCAN": 197.96, "RPBE": 198.07, "PBEsol": 198.11}, "shifts": [{"from": "free HfCl4's Cl bonded to Hf", "eV": {"r²SCAN": -5.21, "RPBE": -5.21, "PBEsol": -5.17}, "initial-state_part_in_r²SCAN_eV": -3.44, "final-state_part_in_r²SCAN_eV": -1.77}], "in_r²SCAN": {"bader_charge_without_and_with_the_hole_e": [-0.66, 0.03], "species'_gain_of_bader_electrons_with_the_hole": 0.45, "range_of_the_like_atoms'_initial-state_shifts_from_this_one_eV": [-0.34, 0.02], "correction_for_the_hole's_images_already_included_eV": -0.15}}, {"line": "N 1s", "atom": "N3", "which_is": "surface N bonded to H and 3 Ta, and to Hf of the species", "atoms_like_it_with_itself": 2, "bond_lengths_ang": {"H": [1.02], "Ta": [2.13, 2.15, 2.19], "species Hf": [2.3]}, "height_over_the_clean_face's_outermost_heavy_atom_ang": 0.1, "binding_energy_eV": {"r²SCAN": 396.93, "RPBE": 397.08, "PBEsol": 397.26}, "shifts": [{"from": "the substrate's own line", "eV": {"r²SCAN": -0.97, "RPBE": -0.94, "PBEsol": -0.97}, "initial-state_part_in_r²SCAN_eV": -1.28, "final-state_part_in_r²SCAN_eV": 0.31}], "in_r²SCAN": {"bader_charge_without_and_with_the_hole_e": [-1.57, -1.38], "correction_for_the_hole's_images_already_included_eV": -0.01}}, {"line": "N 1s", "atom": "N4", "which_is": "surface N bonded to 3 Ta, and to Hf of the species", "atoms_like_it_with_itself": 1, "bond_lengths_ang": {"Ta": [2.05, 2.1, 2.1], "species Hf": [2.08]}, "height_over_the_clean_face's_outermost_heavy_atom_ang": 0.0, "binding_energy_eV": {"r²SCAN": 395.65, "RPBE": 395.82, "PBEsol": 396.05}, "shifts": [{"from": "the substrate's own line", "eV": {"r²SCAN": -2.25, "RPBE": -2.2, "PBEsol": -2.17}, "initial-state_part_in_r²SCAN_eV": -1.95, "final-state_part_in_r²SCAN_eV": -0.3}], "in_r²SCAN": {"bader_charge_without_and_with_the_hole_e": [-1.51, -1.31], "correction_for_the_hole's_images_already_included_eV": 0.0}}], "agreement_of_the_functionals": {"shifts_whose_sign_they_agree_on": 4, "shifts_whose_sign_they_disagree_on": 0, "their_mean_span": "0.05 eV, or 1% of the shifts' mean size"}, "clean_face's_top_atoms'_binding_energies_in_r²SCAN_eV": ["N bonded to H and 3 Ta, 0.0 Å deep: 396.30", "N bonded to 6 Ta, 2.7 Å deep: 397.08"], "structure": {"about": "In Å, with z along the outward normal. The atoms with lines are numbered, and the rest of the species and the slab's nearest atoms follow.", "cell_ang": [[10.15, 0.0, 0.0], [-5.075, 8.79, 0.0], [0.0, 0.0, 23.0]], "atoms": ["Hf1 0.00 0.00 0.00", "Cl2 0.95 -1.78 1.33", "N3 -1.07 -1.44 -1.43", "N4 1.43 0.00 -1.51", "Cl -2.14 -0.06 1.28", "Cl 0.84 1.83 1.33", "H -1.41 -1.92 -0.59", "Ta 3.08 0.00 -2.73", "Ta 0.59 -1.46 -2.77", "Ta 0.59 1.46 -2.77", "Ta -1.95 0.00 -2.75", "Ta -1.94 -2.93 -2.77", "H 1.43 -2.90 -0.54", "H 1.42 2.91 -0.54", "N -1.07 1.44 -1.43", "H -3.59 0.00 -0.52", "H -1.40 1.93 -0.59", "N 1.44 0.00 -4.24", "N -1.10 -1.46 -4.23", "N 1.45 -2.95 -1.56", "N 1.45 2.95 -1.56", "N 4.00 -1.47 -1.54", "N 4.00 1.47 -1.54", "N -1.08 -4.41 -1.54", "N -3.66 0.00 -1.54", "N -3.64 -2.93 -1.54", "H 3.98 -1.46 -0.52", "H 3.98 1.46 -0.52", "H -1.07 -4.45 -0.53", "H -3.69 -2.92 -0.52"]}, "run_times": ["the ground state of a slab in VASP, in PBEsol and then RPBE and then r²SCAN (111 atoms): 3,615 s on 16 vCPUs (AMD EPYC).", "a core hole of a slab in VASP, in PBEsol and then RPBE and then r²SCAN, 4 runs (111 atoms): 2,352 to 8,976 s each on 16 vCPUs (AMD EPYC)."]}